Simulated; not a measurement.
{"formula": "SrMn(PO4)2", "space_group": "P-3", "property": "lattice thermal conductivity", "of": {"temperature_K": 600}, "method": {"name": "the phonons' Boltzmann equation with three-phonon, four-phonon and isotope scattering but none by spins, and wave-like tunnelling between branches, on forces from r²SCAN+U", "program": "The DFT code, phono3py 4.13 and FourPhonon 1.3, with our own scripts for the force constants", "known_error": "In our test of r²SCAN near 300 K on 7 crystals with such strongly damped phonons, it was typically a factor of 1.4 from the measured value, and mostly too low. None of those was a metal or a magnet, or held hydrogen."}, "notes": ["The crystal is taken as perfectly ordered, and any mixing of its elements on one kind of site, as in a solid solution, would usually lower the conductivity, and greatly if their masses differ widely.", "The conductivity is a mean over directions, for the perfect lattice as it is at 0 K, whether or not that survives to this temperature.", "The force constants were fitted to the forces in 118 randomly displaced supercells, with Born charges found by perturbation theory with PBEsol+U, on the crystal as relaxed in that, with a U of 3.9 eV on Mn.", "The forces are those of the ferromagnetic state that was calculated, at 0 K. Heat that the spins carry is left out, and so is their scattering of phonons. That scattering would lower the lattice's part, above all where the spins are disordered. In our test at 300 K, MnF₂, MnO and MnTe, and NiO and Fe₂O₃ with a U, came out at 0.7 to 1.4 times their measured conductivities, but Cr₂O₃ at 3.4 times.", "The strongest bonds set the cubic forces' share, which says little of a loosely held atom.", "The carriers' medians are weighted by the heat that each mode carries, and that of the free path needn't be the product of the other two. These medians follow whichever modes still carry the heat, so more scattering can raise them.", "Branches are counted from the lowest at each wavevector.", "The phonons' mesh has 847 wavevectors, and a listed mode's share of the heat is that of all its equivalent wavevectors together. The modes nearest Γ also stand for the longer waves that the mesh misses, so their shares, and those of the lowest frequencies, depend on the mesh. The four-phonon rates are sampled at random, so the lifetime and share of a mode that is scattered mostly that way can be far off.", "Tunnelling between branches is in the conductivity, and is left out of the shares of the heat and of the medians.", "An element's sites are numbered in the order in which the structure lists them.", "The heat capacity and the diffusivity too are the vibrations' alone.", "Wavevectors q are in the reciprocal axes of the conventional cell.", "The remaining notes are on the crystal's structure and ground state.", "In our tests on oxides, the gap in r²SCAN with a U missed measured ones by 0.5 eV on average, and was about as often too wide as too narrow.", "r²SCAN+U can choose the wrong magnetic order, or give one to a crystal that really has none."], "caution": "Some of these results are doubtful; see the notes after them.", "structure": {"cell": {"a": 4.75, "c": 7.247}, "sites": [["Sr", "1a", 0, 0, 0], ["Mn", "1b", 0, 0, 0.5], ["P", "2d", "1/3", "2/3", 0.2756], ["O", "2d", "1/3", "2/3", 0.067], ["O", "6g", 0.0504, 0.3358, 0.3415]], "relaxed_in": "r²SCAN+U (U = 1.7 eV on Mn)", "starting_structure": "a calculated one from the Alexandria database"}, "values": {"conductivity_W_per_m_K": 1.7, "conductivity_by_axis_W_per_m_K": {"a": 2.0, "b": 2.0, "c": 1.2}, "isotopically_pure_conductivity_W_per_m_K": 1.7, "conductivity_in_100_nm_grains_W_per_m_K": 1.7, "conductivity_by_axis_within_one_100_nm_grain_W_per_m_K": {"a": 2.0, "b": 2.0, "c": 1.1}, "frequency_below_which_heat_is_carried_in_100_nm_grains_cm-1": {"50%": 172, "90%": 513}, "percent_of_heat_by_the_lowest_three_branches_in_100_nm_grains": 35, "lattice_thermal_diffusivity_mm2_per_s": 0.57, "isochoric_heat_capacity_MJ_per_m3_K": 3.04, "heat_carriers": {"median_free_path_nm": 1.1, "median_speed_km_per_s": 2.7, "median_lifetime_ps": 0.44, "percent_of_heat_capacity_that_carries_half_the_heat": 6.3}, "frequency_below_which_heat_is_carried_cm-1": {"50%": 158, "90%": 501}, "percent_of_heat_by_frequency_cm-1": {"0 to 100": 38, "100 to 200": 17, "200 to 300": 12, "300 to 400": 10, "400 to 500": 13, "500 to 600": 1, "600 to 700": 4, "over 700": 4}, "percent_of_heat_by_branch": {"1": 11, "2": 13, "3": 14, "4": 2, "5": 4, "6": 3, "7 to 36": 54}, "modes_that_carry_the_most_heat": [{"branch": 3, "at": "q = (1/11, 0, 0)", "equivalent_wavevectors": 6, "frequency_cm-1": 44, "speed_km_per_s": 5.7, "lifetime_ps": 4.3, "percent_of_heat": 5.0}, {"branch": 2, "at": "q = (1/11, 0, 0)", "equivalent_wavevectors": 6, "frequency_cm-1": 30, "speed_km_per_s": 3.8, "lifetime_ps": 5.9, "percent_of_heat": 3.0}, {"branch": 3, "at": "q = (0, 1/11, 1/7)", "equivalent_wavevectors": 6, "frequency_cm-1": 55, "speed_km_per_s": 5.2, "lifetime_ps": 2.0, "percent_of_heat": 1.6}, {"branch": 3, "at": "q = (1/11, 0, 1/7)", "equivalent_wavevectors": 6, "frequency_cm-1": 58, "speed_km_per_s": 5.4, "lifetime_ps": 1.8, "percent_of_heat": 1.6}, {"branch": 2, "at": "q = (0, 1/11, 1/7)", "equivalent_wavevectors": 6, "frequency_cm-1": 40, "speed_km_per_s": 3.8, "lifetime_ps": 3.6, "percent_of_heat": 1.6}, {"branch": 3, "at": "q = (0, 0, 1/7)", "equivalent_wavevectors": 2, "frequency_cm-1": 32, "speed_km_per_s": 4.7, "lifetime_ps": 6.0, "percent_of_heat": 1.5}, {"branch": 2, "at": "q = (1/11, 0, 1/7)", "equivalent_wavevectors": 6, "frequency_cm-1": 36, "speed_km_per_s": 3.4, "lifetime_ps": 3.9, "percent_of_heat": 1.4}, {"branch": 1, "at": "q = (0, 1/11, 1/7)", "equivalent_wavevectors": 6, "frequency_cm-1": 30, "speed_km_per_s": 2.8, "lifetime_ps": 3.0, "percent_of_heat": 0.7}], "heat_capacity_weighted_anharmonic_linewidth_percent_of_frequency": 7.4, "that_linewidth_without_four_phonon_scattering_percent": 4.7, "cubic_forces_at_classical_thermal_displacements_percent_of_harmonic": 19, "four_phonon_percent_of_heat_carrying_phonons_scattering": 27, "tunnelling_percent_of_conductivity": 38}, "ground_state": {"method": "r²SCAN+U", "program": "dft", "energy_above_hull_meV_per_atom": 16, "magnetic_order": "ferromagnetic", "kind_of_order_is_decided_in_this_method": false}, "notes_on_the_results": {"notes": ["The conductivity would be 29% higher without four-phonon scattering, and unchanged in the relaxation-time approximation.", "Our own correction for the longest sound waves, which phono3py's mesh samples poorly, gives 5% of the conductivity.", "The grains' walls are taken to scatter every phonon. The conductivity in grains includes 0.67 W/(m K) of tunnelling, which was calculated again with the walls' scattering added to the modes' widths. The values by axis within one grain include tunnelling.", "Tunnelling isn't calculated again for the mean values without four-phonon scattering and with one isotope of each element, but is held at 0.67 W/(m K).", "By the fitted force constants, the lowest optical mode at Γ is 90 cm⁻¹, moving the atoms mostly perpendicular to c, with 72% of its kinetic energy on Sr and 15% on O (14% on O2); and the lowest mode of the waves that double the cell, at A, is 68 cm⁻¹, moving the atoms mostly perpendicular to c, with 52% of its kinetic energy on O (50% on O2), 26% on Mn and 22% on P. A mode can be low because its atoms are heavy, so these shares needn't show which atom is held most loosely.", "At 600 K its phonons are strongly damped. Heat then also shifts their frequencies, which is left out, and can change the value by a third or more.", "A separate calculation of its harmonic spectrum, by frozen waves, found no imaginary mode at its own wavevectors.", "The remaining notes are on the crystal's structure and ground state.", "The crystal lies 16 meV per atom above another structure of this formula, one from OQMD in space group C2/m.", "The magnetic order is undecided, since the lowest states are too close to rank with confidence."]}, "run_times": {"this_property": ["Drawing of randomly displaced supercells: 2 s on 4 vCPUs (Intel Xeon).", "r²SCAN+U single point, 114 runs (spin-polarised): from 6 s (36 atoms, 9 k-points) to 43 s (60 atoms, 12 k-points) on 16 vCPUs, summing to 29 min.", "r²SCAN+U single point, 8 runs (36 atoms, spin-polarised): from 22 s (6 k-points) to 43 s (2×2×2 k-mesh) on 4 vCPUs (Intel Xeon), summing to 4.4 min.", "PBEsol+U single point, 2 runs (12 atoms, spin-polarised): 17 s (81 k-points) and 32 s (294 k-points) on 4 vCPUs (Intel Xeon).", "PBEsol+U relaxation (12 atoms, 81 k-points, spin-polarised, 7 steps): 20 s on 4 vCPUs (Intel Xeon).", "PBEsol+U single point with band energies, 2 runs (12 atoms, 294 k-points, spin-polarised): 9 s (bands at 52 k-points) and 17 s (bands at 91 k-points) on 16 vCPUs (Intel Xeon).", "PBEsol+U single point with band energies (12 atoms, 294 k-points, bands at 22 k-points, spin-polarised): 34 s on 4 vCPUs (Intel Xeon).", "PBEsol+U DFPT permittivity and Born charges with their ground state (12 atoms, 150 k-points, further k-points of its own for the field's response, spin-polarised): 40 s on 16 vCPUs (Intel Xeon).", "phono3py and FourPhonon, phonon Boltzmann transport with three-phonon scattering and randomly sampled four-phonon processes, after a fit of force constants to given forces (12 atoms, 847 three-phonon q-points): 4.5 min on 16 vCPUs (Intel Xeon).", "Together these used 9.6 vCPU-hours."]}}